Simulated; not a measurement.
{"formula": "AgCuZnSiTe4", "space_group": "I-4", "property": "surface energy and band edges", "of": {"face": "(1 1 0)", "terminations": ["Te, with ZnSi at 0.11 Å beneath it as cut", "AgCuTe2, with Te at 2.02 Å beneath it as cut"]}, "method": {"name": "r²SCAN+rVV10 on a slab", "program": "dft"}, "notes": ["The cut breaks 1.9 Ag–Te (2.72 Å), 1.9 Cu–Te (2.55 Å), 1.9 Si–Te (2.55 Å) and 1.9 Zn–Te (2.68 Å) bonds per nm², for the two new faces together.", "The slab's two sides differ, so its energy and stress are their means, and any pair of numbers is in the order of the terminations.", "The slab is bare and stoichiometric. A learned potential (PET-OMat) chose its cut.", "The values leave out spin–orbit coupling.", "The remaining notes are on the crystal's structure and ground state.", "The ground state's two gaps alone don't show whether spin–orbit coupling has inverted the bands.", "r²SCAN+rVV10 puts Cu's and Ag's filled d levels too high, so such a compound's gap is typically 0.6 to 1.1 eV too narrow, and can close.", "With spin–orbit coupling a gap in r²SCAN+rVV10 is usually too narrow, unless the bands are inverted, so it needn't be nearer the real one than the gap without."], "caution": "Some of these results are doubtful; see the notes after them.", "values": {"mean_surface_energy_J_per_m2": null, "ionisation_energy_eV": null, "electron_affinity_eV": null}, "structure": {"cell": {"a": 6.038, "c": 12.176}, "sites": [["Ag", "2a", 0, 0, 0], ["Cu", "2b", 0, 0, 0.5], ["Zn", "2c", 0, 0.5, 0.25], ["Si", "2d", 0, 0.5, 0.75], ["Te", "8g", 0.228, 0.2461, 0.6266]], "relaxed_in": "r²SCAN+rVV10", "starting_structure": "a calculated one from the Open Quantum Materials Database", "slab": {"atoms": 40, "thickness_A": 21.3, "surface_cell": {"a": 7.44, "b": 7.44, "gamma": 109.9}}}, "ground_state": {"method": "r²SCAN+rVV10", "program": "dft", "energy_above_hull_meV_per_atom": 28, "magnetic_order": "none"}, "notes_on_the_results": {"notes": ["As cut, the slab has an electric field inside, from a polar cut or from charge that passes between its sides, and it wasn't relaxed. Another termination of this face needn't have one. Such a field tilts a slab's levels, and makes its energy depend on its thickness. So its figures are unreliable, and none is given as a value."], "on_the_method": {"known_error": "None applies, since it gives no value."}}, "run_times": {"this_property": ["The learned potential PET-OMat, first guess at the structure, which DFT may not use (8 atoms): 13 s on 4 vCPUs (AMD EPYC).", "The learned potential PET-OMat, screening and relaxations of candidate slabs, 3 runs (at most 128 atoms): from 53 s (1 face) to 3.4 min (14 faces) on 16 vCPUs, summing to 5.2 min.", "r²SCAN+rVV10 single point, 20 runs: from 21 s (24 atoms, 9 k-points, cell with vacuum) to 5.2 min (64 atoms, 40 k-points, cell with vacuum) on 16 vCPUs (AMD EPYC), summing to 32 min.", "r²SCAN+rVV10 single point, 7 runs: from 19 s (8 atoms, 150 k-points) to 2.2 min (16 atoms, 84 k-points) on 4 vCPUs, summing to 5.3 min.", "r²SCAN+rVV10 relaxation in a fixed cell (24 atoms, 16 k-points, cell with vacuum, 4 steps): 78 s on 4 vCPUs (Intel Xeon 6975P-C).", "r²SCAN+rVV10 relaxation in a fixed cell, 7 runs (cell with vacuum): from 44 s (32 atoms, 16 k-points, 5 steps) to 6.9 min (80 atoms, 6 k-points, 12 steps) on 16 vCPUs (AMD EPYC), summing to 15 min.", "r²SCAN+rVV10 single point with band energies, 4 runs (cell with vacuum): from 74 s (32 atoms, 25 k-points, bands at 20 k-points) to 5.4 min (80 atoms, 12 k-points, bands at 14 k-points) on 16 vCPUs (AMD EPYC), summing to 12 min.", "r²SCAN+rVV10 single point with band energies (8 atoms, 75 k-points, bands at 1 k-point): 10 s on 4 vCPUs (AMD EPYC).", "HSE06 single point with band energies (8 atoms, 75 k-points, bands at 2 k-points): 28 s on 16 vCPUs (AMD EPYC).", "HSE06 single point, 3 runs: from 58 s (8 atoms, 75 k-points) to 12 min (24 atoms, 9 k-points, cell with vacuum) on 16 vCPUs, summing to 23 min.", "HSE06 single point, 2 runs (48 atoms, cell with vacuum): 38 min (6 k-points) and 49 min (4 k-points) on 32 vCPUs (AMD EPYC).", "Together these used 70 vCPU-hours.", "These runs were for 5 cuts of its faces together."]}}